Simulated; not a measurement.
{"material": "I4/mmm MoSi₂(001) on P4/mmm SrNb₄O₆(001)", "family": "joints between two conductors", "design": {"substrate": "SrNb4O6", "film": "MoSi2", "fit": 1}, "method": "One abrupt interface between two stoichiometric slabs in vacuum, at 0 K, with the film strained to the substrate. Indices are on the axes of each space group's standard setting. Each crystal was relaxed beforehand in r²SCAN+rVV10 in VASP. The learned potential PET-MAD ranked its faces and endings, and with D3 chose the arrangement, and but for magnetic metals and some other magnets set the film's thinning and inner displacements and each slab's far face, which DFT holds as they are. r²SCAN+rVV10 in our DFT code (PAW, 480 eV, dipole correction) relaxed up to 6 Å on each side of the interface, and the same atoms of each slab alone, for up to three pairs of endings. The values are those of the pair with the highest work of separation less the cost of its two cuts, which is the potential's less what the bare slabs gain in DFT.", "check_against_measurements": {"summary": "The works were compared with published values for 30 pairs. The 6 pairs of solid elements, whose values rest on estimated surface energies, were 0.27 J/m² off (root mean square), but the 24 of a metal on a carbide, nitride or boride, mostly measured as liquid drops and then raised by 28% (the median by which the solid metals' calculated surface energies exceed their liquids' measured surface tensions), were 1.3 J/m² too high on average, and their differences hardly beat predicting none (1.15 against 1.26 J/m²). The work functions of 41 faces, nearly all of elements, were 0.31 eV off, and 0.11 eV too low on average. Works between other compounds, and the distance, are unchecked. About a fifth of the library was added after this comparison: most of its magnets, ordered alloys and semimetals, every crystal of over 24 atoms, and those with Pr, Nd or a noble gas.", "properties": {"work of separation": {"bar": "missed, with an error in a change of 1.18 J/m², against a bar of 0.45 and 1.44 for predicting no change", "least_change_taken_as_resolved": "1.45 J/m²"}, "contact potential": {"bar": "missed, with an error in a change of 0.41 eV, against a bar of 0.30 and 0.82 for predicting no change", "least_change_taken_as_resolved": "0.45 eV"}}}, "warnings": ["Nothing tests how far the two crystals would react in time, or whether this interface could be grown. Other faces, endings or oxygen contents can give very different values."], "substrate": {"formula": "SrNb4O6", "space_group": "P4/mmm", "lattice_lengths_A": [4.162, 4.162, 16.19], "face": "(001)", "cells_in_the_ending": 1, "outer_planes_before_relaxing": "SrO, NbO₂ at 2.0 Å", "on_the_relaxed_bare_face": "each element's outermost atom lies at a depth of 0.0 Å for O, 0.3 Å for Sr and 1.9 Å for Nb", "bare_work_function_eV": 1.87}, "film": {"formula": "MoSi2", "space_group": "I4/mmm", "lattice_lengths_A": [3.198, 3.198, 7.817], "face": "(001)", "cells_in_the_ending": 1, "outer_planes_before_relaxing": "Si, Mo at 1.3 Å, Si at 2.6 Å", "on_the_relaxed_bare_face": "each element's outermost atom lies at a depth of 0.0 Å for Si and 1.2 Å for Mo", "note": "The lattice lengths are the unstrained crystal's, and the bare levels the strained film's.", "bare_work_function_eV": 4.64}, "fit": "8 cells of MoSi₂(001) on 5 of SrNb₄O₆(001), with [1-10] along [120], in 86.6 Å² and 182 atoms; the film is strained by +2.9% and +2.9% in the plane and −0.5% along its normal", "values": {"work_of_separation_J_per_m2": 1.23, "shortest_distance_across_A": 3.07, "contact_potential_eV": 2.77}, "standard_errors": {}, "definitions": {"work_of_separation_J_per_m2": "The energy to part the interface into two relaxed slabs, with the film still strained.", "shortest_distance_across_A": "The shortest distance between an atom of the substrate and one of the film.", "contact_potential_eV": "The film's work function less the substrate's, on the bare faces that join."}, "search": ["the learned potential PET-MAD, with D3's dispersion, relaxed 32 placings of 2 pairs of endings, and has a work of separation of 1.18 J/m² for this one", "SrNb₄O₆ ends, before relaxing and in one cell of its face, in SrO, NbO₂ at 2.0 Å", "MoSi₂ ends, before relaxing and in one cell of its face, in Si, Mo at 1.3 Å, Si at 2.6 Å"], "other_endings": ["in the same DFT with SrNb₄O₆ ending in NbO₂, Nb₂O at 2.2 Å, which ranks 0.04 J/m² behind: contact potential +1.68 eV and work of separation 1.22 J/m², with a bare work function of 2.96 eV for SrNb₄O₆ and Si–O nearest across (its joined cell's furthest atom, of Nb, moved 0.29 Å)"], "bonding": "shortest distance across 3.07 Å (Si–O, the film's atom first); contacts within 1.17 times their covalent radii and 0.7 Å of both atoms' shortest: Si–Sr 9.2 per nm² at 3.13–3.48 Å, Mo–Sr 1.2 per nm² at 3.80 Å", "structure": {"cell_A": [[4.162, 8.324, 0.0], [-8.324, 4.162, 0.0], [0.0, 0.0, 40.32]], "symbols": "O O Nb Nb Nb O Nb O O O Nb Nb Nb O O Sr O Nb O O O Sr O O Nb Nb Nb O Nb O O O Nb Nb Nb O O Sr O Nb O O O Sr O O Nb Nb Nb O Nb O O O Nb Nb Nb O O Sr O Nb O O O Sr O O Nb Nb Nb O Nb O O O Nb Nb Nb O O Sr O Nb O O O Sr O O Nb Nb Nb O Nb O O O Nb Nb Nb O O Sr O Nb O O O Sr Si Mo Si Si Mo Si Si Mo Si Si Mo Si Si Mo Si Si Mo Si Si Mo Si Si Mo Si Si Mo Si Si Mo Si Si Mo Si Si Mo Si Si Mo Si Si Mo Si Si Mo Si Si Mo Si Si Mo Si Si Mo Si Si Mo Si Si Mo Si Si Mo Si Si Mo Si Si Mo Si Si Mo Si", "substrate_atoms": 110, "positions_from_the_learned_potential_A": [[-4.16, 6.24, 6.59], [-2.09, 4.16, 6.59], [-2.08, 6.25, 6.72], [-4.16, 6.24, 8.63], [-2.08, 4.15, 8.63], [-4.16, 4.16, 8.8], [-2.08, 6.24, 10.83], [-4.16, 6.24, 10.83], [-2.08, 4.16, 10.83], [-4.16, 4.16, 12.86], [-4.16, 6.24, 12.95], [-2.08, 4.16, 12.95], [-2.08, 6.24, 14.9], [-4.16, 6.24, 15.08], [-2.08, 4.16, 15.08], [-4.12, 4.25, 16.91], [-2.01, 6.0, 17.03], [-2.01, 6.39, 18.96], [-4.16, 6.23, 18.7], [-2.03, 4.2, 19.26], [-2.45, 6.57, 20.79], [-4.05, 4.65, 20.97], [-4.16, 10.41, 6.59], [-2.09, 8.33, 6.59], [-2.08, 10.41, 6.72], [-4.16, 10.41, 8.63], [-2.08, 8.32, 8.63], [-4.16, 8.32, 8.8], [-2.08, 10.41, 10.83], [-4.16, 10.41, 10.83], [-2.08, 8.32, 10.83], [-4.16, 8.32, 12.86], [-4.16, 10.41, 12.95], [-2.08, 8.32, 12.95], [-2.08, 10.41, 14.9], [-4.16, 10.41, 15.08], [-2.08, 8.32, 15.08], [-4.18, 8.39, 16.96], [-1.94, 10.51, 16.98], [-2.1, 10.55, 18.92], [-4.16, 10.53, 18.61], [-1.98, 8.33, 18.63], [-2.39, 10.06, 20.72], [-4.18, 8.39, 21.16], [-0.0, 2.08, 6.59], [-6.25, 4.16, 6.59], [-6.24, 6.25, 6.72], [-0.0, 2.08, 8.63], [-6.24, 4.15, 8.63], [-8.32, 4.16, 8.8], [-6.24, 6.24, 10.83], [0.0, 2.08, 10.83], [-6.24, 4.16, 10.83], [0.0, 0.0, 12.86], [0.0, 2.08, 12.95], [-6.24, 4.16, 12.95], [-6.24, 6.24, 14.9], [0.0, 2.08, 15.08], [-6.24, 4.16, 15.08], [-0.0, 0.12, 16.92], [-6.35, 6.11, 16.99], [-6.22, 6.32, 18.94], [0.01, 2.17, 19.05], [-6.28, 4.22, 19.12], [-5.96, 6.57, 20.81], [3.89, 8.14, 20.88], [-0.0, 6.24, 6.59], [2.08, 4.16, 6.59], [2.08, 6.25, 6.72], [-0.0, 6.24, 8.63], [-6.24, 8.32, 8.63], [0.0, 4.16, 8.8], [2.08, 6.24, 10.83], [0.0, 6.24, 10.83], [2.08, 4.16, 10.83], [0.0, 4.16, 12.86], [0.0, 6.24, 12.95], [2.08, 4.16, 12.95], [2.08, 6.24, 14.9], [0.0, 6.24, 15.08], [2.08, 4.16, 15.08], [0.02, 4.23, 16.9], [1.93, 6.15, 16.94], [2.1, 6.33, 18.86], [0.01, 6.29, 19.09], [2.05, 4.16, 18.72], [2.4, 6.04, 20.71], [0.42, 4.23, 20.9], [-4.16, 2.08, 6.59], [2.08, 8.33, 6.59], [-2.08, 2.09, 6.72], [-0.0, 10.41, 8.63], [2.08, 8.32, 8.63], [0.0, 8.32, 8.8], [-2.08, 2.08, 10.83], [0.0, 10.41, 10.83], [2.08, 8.32, 10.83], [0.0, 8.32, 12.86], [0.0, 10.41, 12.95], [2.08, 8.32, 12.95], [-2.08, 2.08, 14.9], [0.0, 10.41, 15.08], [2.08, 8.32, 15.08], [0.05, 8.49, 16.94], [-2.12, 2.14, 17.08], [-2.06, 2.21, 19.07], [-4.19, 2.22, 19.07], [2.11, 8.28, 18.74], [-2.12, 1.55, 20.8], [-0.24, 8.82, 21.04], [-2.04, 7.09, 33.73], [-4.13, 8.13, 32.54], [-2.05, 7.09, 31.27], [0.03, 6.05, 29.99], [-2.05, 7.09, 28.72], [-4.13, 8.13, 27.44], [-2.06, 7.07, 26.18], [-4.12, 8.14, 24.89], [-2.04, 7.05, 23.72], [-4.13, 2.93, 33.73], [-6.21, 3.97, 32.54], [-4.13, 2.93, 31.27], [-2.05, 1.89, 29.99], [-4.13, 2.93, 28.72], [-6.21, 3.97, 27.44], [-4.14, 2.92, 26.13], [-6.21, 3.98, 24.89], [-4.14, 2.83, 23.61], [-1.0, 3.97, 33.73], [-3.09, 5.01, 32.54], [-1.01, 3.97, 31.27], [1.07, 2.93, 29.99], [-1.01, 3.97, 28.72], [-3.1, 5.0, 27.44], [-1.03, 3.97, 26.14], [-3.12, 5.0, 24.89], [-1.14, 3.95, 23.62], [2.12, 5.01, 33.73], [0.03, 6.05, 32.54], [2.12, 5.01, 31.27], [-4.13, 8.13, 29.99], [2.11, 5.01, 28.72], [0.03, 6.04, 27.44], [2.12, 5.02, 26.17], [0.02, 6.03, 24.9], [2.1, 5.05, 23.72], [1.08, 8.13, 33.73], [-1.01, 9.17, 32.54], [1.07, 8.13, 31.27], [3.15, 7.09, 29.99], [1.07, 8.13, 28.72], [-1.0, 9.17, 27.44], [1.07, 8.11, 26.16], [-0.99, 9.14, 24.89], [1.17, 8.05, 23.69], [0.04, 0.84, 33.73], [-2.05, 1.89, 32.54], [0.03, 0.85, 31.27], [-6.21, 3.97, 29.99], [0.03, 0.85, 28.72], [-2.06, 1.89, 27.44], [0.04, 0.85, 26.17], [-2.06, 1.87, 24.91], [0.05, 0.94, 23.7], [-5.17, 6.05, 33.73], [1.07, 2.93, 32.54], [-5.17, 6.05, 31.27], [-3.09, 5.01, 29.99], [-5.17, 6.05, 28.72], [1.06, 2.94, 27.44], [-5.19, 6.07, 26.18], [1.05, 2.96, 24.91], [-5.22, 6.09, 23.73], [-3.09, 10.21, 33.73], [3.16, 7.09, 32.54], [-3.09, 10.21, 31.27], [-1.01, 9.17, 29.99], [-3.09, 10.21, 28.72], [3.16, 7.1, 27.44], [-3.06, 10.2, 26.17], [3.19, 7.1, 24.91], [-3.04, 10.24, 23.72]], "relaxed_positions_A": [[-4.16, 6.24, 6.59], [-2.09, 4.16, 6.59], [-2.08, 6.25, 6.72], [-4.16, 6.24, 8.63], [-2.08, 4.15, 8.63], [-4.16, 4.16, 8.8], [-2.08, 6.24, 10.83], [-4.16, 6.24, 10.83], [-2.08, 4.16, 10.83], [-4.16, 4.16, 12.86], [-4.16, 6.24, 12.95], [-2.08, 4.16, 12.95], [-2.08, 6.24, 14.9], [-4.16, 6.24, 15.08], [-2.08, 4.16, 15.08], [-4.13, 4.2, 16.92], [-1.98, 6.05, 17.0], [-2.05, 6.34, 18.95], [-4.18, 6.23, 18.66], [-2.05, 4.19, 19.18], [-2.49, 6.5, 20.77], [-4.12, 4.55, 20.88], [-4.16, 10.41, 6.59], [-2.09, 8.33, 6.59], [-2.08, 10.41, 6.72], [-4.16, 10.41, 8.63], [-2.08, 8.32, 8.63], [-4.16, 8.32, 8.8], [-2.08, 10.41, 10.83], [-4.16, 10.41, 10.83], [-2.08, 8.32, 10.83], [-4.16, 8.32, 12.86], [-4.16, 10.41, 12.95], [-2.08, 8.32, 12.95], [-2.08, 10.41, 14.9], [-4.16, 10.41, 15.08], [-2.08, 8.32, 15.08], [-4.17, 8.36, 17.01], [-1.97, 10.53, 16.97], [-2.1, 10.49, 18.93], [-4.16, 10.49, 18.67], [-2.03, 8.33, 18.64], [-2.25, 10.03, 20.74], [-4.16, 8.4, 21.1], [-0.0, 2.08, 6.59], [-6.25, 4.16, 6.59], [-6.24, 6.25, 6.72], [-0.0, 2.08, 8.63], [-6.24, 4.15, 8.63], [-8.32, 4.16, 8.8], [-6.24, 6.24, 10.83], [0.0, 2.08, 10.83], [-6.24, 4.16, 10.83], [0.0, 0.0, 12.86], [0.0, 2.08, 12.95], [-6.24, 4.16, 12.95], [-6.24, 6.24, 14.9], [0.0, 2.08, 15.08], [-6.24, 4.16, 15.08], [-0.02, 0.07, 16.93], [-6.37, 6.14, 16.98], [-6.23, 6.29, 18.94], [0.01, 2.14, 19.04], [-6.27, 4.2, 19.14], [-5.99, 6.61, 20.78], [3.91, 8.22, 20.81], [-0.0, 6.24, 6.59], [2.08, 4.16, 6.59], [2.08, 6.25, 6.72], [-0.0, 6.24, 8.63], [-6.24, 8.32, 8.63], [0.0, 4.16, 8.8], [2.08, 6.24, 10.83], [0.0, 6.24, 10.83], [2.08, 4.16, 10.83], [0.0, 4.16, 12.86], [0.0, 6.24, 12.95], [2.08, 4.16, 12.95], [2.08, 6.24, 14.9], [0.0, 6.24, 15.08], [2.08, 4.16, 15.08], [0.02, 4.18, 16.9], [1.95, 6.24, 16.94], [2.07, 6.29, 18.89], [-0.0, 6.3, 19.13], [2.03, 4.19, 18.7], [2.4, 6.09, 20.74], [0.36, 4.21, 20.85], [-4.16, 2.08, 6.59], [2.08, 8.33, 6.59], [-2.08, 2.09, 6.72], [-0.0, 10.41, 8.63], [2.08, 8.32, 8.63], [0.0, 8.32, 8.8], [-2.08, 2.08, 10.83], [0.0, 10.41, 10.83], [2.08, 8.32, 10.83], [0.0, 8.32, 12.86], [0.0, 10.41, 12.95], [2.08, 8.32, 12.95], [-2.08, 2.08, 14.9], [0.0, 10.41, 15.08], [2.08, 8.32, 15.08], [0.04, 8.42, 16.95], [-2.08, 2.13, 17.04], [-2.08, 2.18, 19.05], [-4.17, 2.19, 19.0], [2.08, 8.3, 18.8], [-2.13, 1.66, 20.83], [-0.15, 8.63, 20.89], [-2.03, 7.09, 33.76], [-4.11, 8.13, 32.56], [-2.03, 7.09, 31.3], [0.05, 6.05, 30.01], [-2.03, 7.09, 28.75], [-4.12, 8.13, 27.46], [-2.04, 7.08, 26.18], [-4.12, 8.13, 24.89], [-2.01, 7.09, 23.74], [-4.11, 2.93, 33.76], [-6.19, 3.97, 32.56], [-4.11, 2.93, 31.3], [-2.04, 1.89, 30.01], [-4.12, 2.93, 28.75], [-6.19, 3.97, 27.46], [-4.12, 2.92, 26.17], [-6.19, 3.98, 24.9], [-4.12, 2.88, 23.69], [-0.99, 3.97, 33.76], [-3.07, 5.01, 32.56], [-0.99, 3.97, 31.3], [1.09, 2.93, 30.01], [-0.99, 3.97, 28.75], [-3.08, 5.0, 27.46], [-1.01, 3.97, 26.18], [-3.08, 5.0, 24.91], [-1.06, 3.95, 23.71], [2.13, 5.01, 33.76], [0.05, 6.05, 32.56], [2.13, 5.01, 31.3], [-4.12, 8.13, 30.01], [2.13, 5.01, 28.75], [0.04, 6.05, 27.46], [2.13, 5.02, 26.18], [0.04, 6.04, 24.91], [2.1, 5.01, 23.75], [1.09, 8.13, 33.76], [-0.99, 9.17, 32.56], [1.09, 8.13, 31.3], [3.17, 7.09, 30.01], [1.09, 8.13, 28.75], [-0.99, 9.17, 27.46], [1.09, 8.12, 26.18], [-0.98, 9.17, 24.9], [1.14, 8.1, 23.74], [0.05, 0.85, 33.76], [-2.03, 1.89, 32.56], [0.05, 0.85, 31.3], [-6.2, 3.97, 30.01], [0.05, 0.85, 28.75], [-2.04, 1.89, 27.47], [0.05, 0.85, 26.19], [-2.04, 1.88, 24.92], [0.06, 0.91, 23.75], [-5.15, 6.05, 33.76], [1.09, 2.93, 32.56], [-5.15, 6.05, 31.3], [-3.08, 5.01, 30.01], [-5.16, 6.05, 28.75], [1.08, 2.93, 27.47], [-5.16, 6.06, 26.19], [1.07, 2.94, 24.92], [-5.16, 6.05, 23.75], [-3.07, 10.21, 33.76], [3.17, 7.09, 32.56], [-3.07, 10.21, 31.3], [-0.99, 9.17, 30.01], [-3.08, 10.21, 28.75], [3.17, 7.09, 27.46], [-3.06, 10.21, 26.18], [3.18, 7.1, 24.92], [-3.07, 10.25, 23.75]], "largest_force_eV_per_A": 0.057}, "run_times": ["structure search with the learned potential PET-MAD and D3 (182 atoms): 388 s on 16 vCPUs (AMD EPYC).", "r²SCAN+rVV10 relaxation of a slab in our DFT code, 4 runs (110 to 182 atoms): 373 to 3,653 s each on 16 vCPUs (Intel Xeon).", "r²SCAN+rVV10 single point of a slab in our DFT code, 4 runs (72 to 182 atoms): 64 to 542 s each on 16 vCPUs (AMD EPYC, Intel Xeon).", "r²SCAN+rVV10 relaxation of a slab in our DFT code, 2 runs (72 to 182 atoms): 55 to 490 s each on 16 vCPUs (Intel Xeon).", "r²SCAN+rVV10 single point of a slab in our DFT code (110 atoms): 620 s on 16 vCPUs (Intel Xeon)."]}